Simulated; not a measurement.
{"material": "amorphous GeO₂ on Si", "family": "amorphous insulators on silicon, germanium and other cubic channels", "design": {"channel": "Si", "host": "Ge", "guest": null, "share": 0.5, "nitrogen": 0}, "what": "one periodic stack of amorphous GeO₂ and Si(001), with two interfaces", "formula": "Ge42O100Si88", "method": "A stack is periodic, with two abrupt interfaces on Si(001), and has no native oxide, interlayer, hydrogen or fixed charge. The insulator has just enough extra anions to take the electrons of the faces' cut bonds. The insulator was melted and quenched between the faces by the learned potential PET-MAD, with every mass set to 25 u, under restraints that keep the channel whole, its back bonds free of anions, the anions apart and the film unpolarised. Then r²SCAN relaxed it for up to about eight steps at one k-point, with the channel's inner planes held, and lined up the two sides by the potentials at their atoms. The insulator's edges are medians over 6 cells of the glass alone, which PET-MAD quenched and r²SCAN relaxed. They are from PBE0 with 1/ε∞ of exact exchange, in one snapshot of PET-MAD's zero-point and 300 K vibrations. The channel's edges are HSE06's at r²SCAN's lattice, with the valence edge raised as spin–orbit coupling raises r²SCAN's. The code is our DFT code, but for the channel's lattice and spin–orbit shift and the glass's ε∞, which are VASP's.", "check_against_measurements": {"summary": "This method failed its check, against internal photoemission from one group on 12 channels and photoemission from seven groups on silicon. Between channels, a change in the insulator's conduction edge over the channel's valence edge was 0.68 eV off (root mean square), where 0.5 was allowed and predicting no change gives 0.70. A change of insulator was 0.69 eV off for electrons, against 0.64, and 0.87 for holes, against 0.92. Without silica, both were about twice as far off as predicting no change. Against internal photoemission, the conduction edges of insulators other than silica lay 0.5 eV too low on silicon, on average, and 0.5 eV too high on germanium. Barriers for holes were 0.7 eV too high on average, and Al₂O₃'s and HfO₂'s on silicon 0.9 to 2.3 eV too high. Nine of the alloy channels weren't compared, SiGe among them. The channel's gap, which the barrier for electrons subtracts, is unchecked, as are the density, the permittivity and the bonds.", "properties": {}}, "caveats": ["The potential feels no long-range field, and it sets where the ions near the interface end up, and so the interface's dipole. Melting eight pairs again in r²SCAN moved their mean barriers by up to 0.7 eV, and the standard errors leave that out.", "A stack has a gap if r²SCAN gives it over 0.3 eV at its one k-point. The others are averaged in, and the mean is unsound if they are the majority.", "By our own rule, a cell is partly crystallised if its cations' strongest Bragg peak is over half a perfect crystal's. Glassy ones have 0.15 to 0.4 of it, and some lie between.", "The hybrid's gaps of these glasses can miss those of real films by about 2 eV either way. Silica's is 9.9 eV against a measured 8.9 (Afanas'ev and Stesmans, 2000)."], "this_stack": {"electron_barrier_ev": null, "hole_barrier_ev": null, "r2scan_gap_at_one_k_point_ev": 0.091}, "mean_of_all_stacks": {"electron_barrier_ev": null, "hole_barrier_ev": null, "percent_with_a_gap": 20.0}, "partly_crystallised": false, "strongest_bragg_peak_of_the_cations": 0.234, "mean_atom_of_the_channel_faces": {"bonds_to_insulator_anions": 2.125, "bonds_to_insulator_cations": 0.0, "bonds_along_the_face": 0.0, "share_with_under_four_bonds": 0.0}, "largest_force_left_ev_angstrom": 0.045, "quench_ps": 14.4, "structure_from_learned_potential": {"lattice_angstrom": [[10.88, 0.0, 0.0], [0.0, 10.88, 0.0], [0.0, 0.0, 32.448]], "sites_fractional": [["Si", 0.9753, 0.9891, 0.4264], ["Si", 0.2758, 0.2833, 0.42], ["Si", 0.006, 0.5312, 0.4185], ["Si", 0.2252, 0.725, 0.4176], ["Si", 0.504, 0.0226, 0.4172], ["Si", 0.7163, 0.2242, 0.4202], ["Si", 0.4792, 0.4862, 0.4095], ["Si", 0.7743, 0.7716, 0.4185], ["Si", 0.1174, 0.3781, 0.3804], ["Si", 0.3702, 0.1341, 0.3758], ["Si", 0.1212, 0.8829, 0.3811], ["Si", 0.3626, 0.6247, 0.3722], ["Si", 0.6242, 0.3693, 0.3746], ["Si", 0.8708, 0.1241, 0.38], ["Si", 0.6191, 0.8739, 0.3797], ["Si", 0.8739, 0.6337, 0.3736], ["Si", 0.9972, 0.2489, 0.3377], ["Si", 0.2475, 0.0005, 0.3367], ["Si", 0.0047, 0.7569, 0.335], ["Si", 0.2409, 0.4937, 0.334], ["Si", 0.499, 0.2488, 0.3332], ["Si", 0.7474, 0.9983, 0.3367], ["Si", 0.4988, 0.7502, 0.3356], ["Si", 0.7502, 0.4998, 0.3353], ["Si", 0.125, 0.125, 0.2934], ["Si", 0.375, 0.375, 0.2934], ["Si", 0.125, 0.625, 0.2934], ["Si", 0.375, 0.875, 0.2934], ["Si", 0.625, 0.125, 0.2934], ["Si", 0.875, 0.375, 0.2934], ["Si", 0.625, 0.625, 0.2934], ["Si", 0.875, 0.875, 0.2934], ["Si", 0.0, 0.0, 0.2515], ["Si", 0.25, 0.25, 0.2515], ["Si", 0.0, 0.5, 0.2515], ["Si", 0.25, 0.75, 0.2515], ["Si", 0.5, 0.0, 0.2515], ["Si", 0.75, 0.25, 0.2515], ["Si", 0.5, 0.5, 0.2515], ["Si", 0.75, 0.75, 0.2515], ["Si", 0.125, 0.375, 0.2096], ["Si", 0.375, 0.125, 0.2096], ["Si", 0.125, 0.875, 0.2096], ["Si", 0.375, 0.625, 0.2096], ["Si", 0.625, 0.375, 0.2096], ["Si", 0.875, 0.125, 0.2096], ["Si", 0.625, 0.875, 0.2096], ["Si", 0.875, 0.625, 0.2096], ["Si", 0.0, 0.25, 0.1676], ["Si", 0.25, 0.0, 0.1676], ["Si", 0.0, 0.75, 0.1676], ["Si", 0.25, 0.5, 0.1676], ["Si", 0.5, 0.25, 0.1676], ["Si", 0.75, 0.0, 0.1676], ["Si", 0.5, 0.75, 0.1676], ["Si", 0.75, 0.5, 0.1676], ["Si", 0.125, 0.125, 0.1257], ["Si", 0.375, 0.375, 0.1257], ["Si", 0.125, 0.625, 0.1257], ["Si", 0.375, 0.875, 0.1257], ["Si", 0.625, 0.125, 0.1257], ["Si", 0.875, 0.375, 0.1257], ["Si", 0.625, 0.625, 0.1257], ["Si", 0.875, 0.875, 0.1257], ["Si", 0.004, 0.0074, 0.0825], ["Si", 0.2514, 0.2522, 0.0826], ["Si", 0.9934, 0.507, 0.0839], ["Si", 0.2552, 0.7481, 0.0848], ["Si", 0.4942, 0.0027, 0.0828], ["Si", 0.761, 0.2517, 0.0812], ["Si", 0.5032, 0.4932, 0.0838], ["Si", 0.7441, 0.7587, 0.0825], ["Si", 0.0995, 0.3594, 0.0448], ["Si", 0.3847, 0.1354, 0.0383], ["Si", 0.1404, 0.8851, 0.0446], ["Si", 0.3627, 0.6051, 0.0435], ["Si", 0.6414, 0.3816, 0.0405], ["Si", 0.9388, 0.1834, 0.0422], ["Si", 0.6044, 0.8702, 0.0391], ["Si", 0.8766, 0.6444, 0.041], ["Si", 0.0099, 0.1681, 0.9739], ["Si", 0.2456, 0.0184, 0.9987], ["Si", 0.0286, 0.7542, 0.0029], ["Si", 0.2016, 0.517, 0.001], ["Si", 0.5395, 0.2418, 0.9981], ["Si", 0.6577, 0.9872, 0.9815], ["Si", 0.5055, 0.7029, 0.0003], ["Si", 0.7424, 0.5326, 0.9991], ["Ge", 0.5891, 0.7167, 0.8333], ["O", 0.5639, 0.1038, 0.7975], ["O", 0.957, 0.0845, 0.936], ["O", 0.4872, 0.9838, 0.5918], ["O", 0.0018, 0.1289, 0.735], ["Ge", 0.5929, 0.32, 0.5872], ["O", 0.8205, 0.253, 0.8816], ["O", 0.71, 0.9577, 0.7356], ["Ge", 0.5922, 0.2504, 0.7761], ["O", 0.0701, 0.7806, 0.8285], ["Ge", 0.6445, 0.8182, 0.7482], ["O", 0.6387, 0.6008, 0.8008], ["Ge", 0.8073, 0.6015, 0.7874], ["O", 0.3109, 0.2562, 0.9021], ["O", 0.9964, 0.7465, 0.6022], ["O", 0.4289, 0.7261, 0.8215], ["O", 0.5216, 0.7336, 0.5791], ["O", 0.0078, 0.2991, 0.9495], ["O", 0.6995, 0.5395, 0.5137], ["O", 0.4827, 0.4529, 0.5813], ["Ge", 0.5323, 0.9342, 0.6403], ["O", 0.095, 0.1632, 0.5352], ["Ge", 0.2266, 0.1624, 0.8684], ["Ge", 0.9157, 0.9316, 0.9337], ["O", 0.097, 0.1962, 0.655], ["O", 0.9555, 0.6306, 0.5263], ["O", 0.9806, 0.4529, 0.8861], ["O", 0.3545, 0.1132, 0.5315], ["O", 0.4576, 0.593, 0.5097], ["O", 0.2926, 0.6102, 0.5828], ["O", 0.4879, 0.3235, 0.9595], ["O", 0.8224, 0.7082, 0.8296], ["O", 0.9192, 0.6809, 0.906], ["O", 0.638, 0.2655, 0.5398], ["O", 0.6687, 0.8476, 0.6351], ["Ge", 0.7847, 0.2546, 0.5165], ["O", 0.4216, 0.9324, 0.8779], ["O", 0.9902, 0.8818, 0.7477], ["Ge", 0.4381, 0.3521, 0.9094], ["O", 0.4173, 0.9827, 0.4558], ["O", 0.0436, 0.3821, 0.72], ["O", 0.9997, 0.8827, 0.5255], ["O", 0.0653, 0.9501, 0.6681], ["O", 0.3277, 0.8682, 0.5344], ["O", 0.0778, 0.2233, 0.8649], ["O", 0.2311, 0.2322, 0.4641], ["Ge", 0.9721, 0.2956, 0.8967], ["O", 0.2987, 0.9384, 0.9602], ["O", 0.7585, 0.2819, 0.4636], ["O", 0.6117, 0.1202, 0.4304], ["O", 0.196, 0.0098, 0.8846], ["Ge", 0.7668, 0.4876, 0.6413], ["O", 0.4118, 0.592, 0.6598], ["O", 0.4168, 0.8455, 0.6638], ["O", 0.5637, 0.5683, 0.4384], ["O", 0.1175, 0.6266, 0.4301], ["O", 0.6697, 0.0129, 0.8725], ["Ge", 0.9397, 0.764, 0.86], ["O", 0.0746, 0.0424, 0.8096], ["O", 0.3413, 0.6737, 0.735], ["O", 0.8948, 0.6969, 0.6807], ["O", 0.2456, 0.2159, 0.7315], ["Ge", 0.4013, 0.8501, 0.4868], ["O", 0.4589, 0.2388, 0.6031], ["O", 0.9259, 0.4871, 0.4575], ["O", 0.7483, 0.7011, 0.4608], ["O", 0.2641, 0.5027, 0.9549], ["O", 0.4224, 0.5112, 0.8958], ["Ge", 0.2712, 0.5664, 0.6352], ["Ge", 0.4414, 0.7135, 0.6942], ["Ge", 0.859, 0.519, 0.5064], ["O", 0.0145, 0.047, 0.4692], ["O", 0.6699, 0.2223, 0.7287], ["Ge", 0.2914, 0.8992, 0.9083], ["O", 0.9278, 0.493, 0.6279], ["O", 0.3816, 0.3871, 0.4291], ["O", 0.4502, 0.3248, 0.7691], ["Ge", 0.086, 0.0529, 0.6259], ["O", 0.8738, 0.8791, 0.4288], ["O", 0.5527, 0.8, 0.4854], ["Ge", 0.5685, 0.9107, 0.8973], ["Ge", 0.0926, 0.8922, 0.7905], ["O", 0.1086, 0.6318, 0.991], ["O", 0.6123, 0.7575, 0.8846], ["O", 0.5527, 0.947, 0.9482], ["O", 0.8797, 0.3757, 0.5314], ["O", 0.5549, 0.2975, 0.8767], ["O", 0.9742, 0.041, 0.5888], ["O", 0.8344, 0.106, 0.5239], ["O", 0.7844, 0.7286, 0.7489], ["Ge", 0.9298, 0.7669, 0.5538], ["Ge", 0.6929, 0.083, 0.7027], ["O", 0.7119, 0.5888, 0.6021], ["O", 0.2598, 0.404, 0.631], ["Ge", 0.0394, 0.4178, 0.7742], ["Ge", 0.2967, 0.2823, 0.7789], ["Ge", 0.6757, 0.742, 0.5944], ["O", 0.7317, 0.5001, 0.8741], ["O", 0.6465, 0.8578, 0.8053], ["Ge", 0.9608, 0.9841, 0.7069], ["O", 0.2707, 0.3475, 0.5436], ["O", 0.8096, 0.4899, 0.9561], ["Ge", 0.3686, 0.7807, 0.7752], ["Ge", 0.8569, 0.5342, 0.9071], ["O", 0.6263, 0.6212, 0.9869], ["O", 0.2952, 0.1763, 0.8194], ["O", 0.5739, 0.0674, 0.6674], ["Ge", 0.9896, 0.6371, 0.6417], ["O", 0.8214, 0.0678, 0.8004], ["O", 0.6054, 0.7023, 0.7059], ["O", 0.2335, 0.0219, 0.6056], ["O", 0.7082, 0.3435, 0.6224], ["Ge", 0.6808, 0.0165, 0.8191], ["O", 0.4369, 0.7175, 0.9552], ["O", 0.9089, 0.9098, 0.8804], ["O", 0.2953, 0.7628, 0.4592], ["O", 0.1968, 0.4077, 0.789], ["O", 0.8393, 0.0576, 0.6799], ["O", 0.7842, 0.5008, 0.7434], ["Ge", 0.7009, 0.3454, 0.8615], ["Ge", 0.9842, 0.0447, 0.53], ["O", 0.9549, 0.2955, 0.7971], ["Ge", 0.9606, 0.1392, 0.7916], ["O", 0.6952, 0.3312, 0.8075], ["Ge", 0.3471, 0.3494, 0.5904], ["Ge", 0.4408, 0.6071, 0.5618], ["O", 0.143, 0.6259, 0.6588], ["Ge", 0.3447, 0.995, 0.5682], ["O", 0.4845, 0.8586, 0.7467], ["O", 0.78, 0.9279, 0.9612], ["Ge", 0.1046, 0.2386, 0.7064], ["Ge", 0.605, 0.643, 0.4846], ["Ge", 0.3406, 0.6192, 0.9268], ["O", 0.7709, 0.7987, 0.5559], ["O", 0.2473, 0.8834, 0.7777], ["O", 0.1509, 0.1235, 0.9812], ["O", 0.0159, 0.8366, 0.9602], ["O", 0.2556, 0.7391, 0.9019], ["O", 0.6441, 0.1373, 0.9843], ["Ge", 0.7677, 0.6107, 0.7035], ["O", 0.9695, 0.5511, 0.7918], ["Ge", 0.2346, 0.21, 0.517]]}, "structure_after_r2scan": {"lattice_angstrom": [[10.88, 0.0, 0.0], [0.0, 10.88, 0.0], [0.0, 0.0, 32.448]], "sites_fractional": [["Si", 0.9773, 0.9868, 0.4251], ["Si", 0.2793, 0.2826, 0.4191], ["Si", 0.0093, 0.5302, 0.4183], ["Si", 0.2257, 0.7218, 0.4175], ["Si", 0.508, 0.023, 0.4173], ["Si", 0.7168, 0.2227, 0.4193], ["Si", 0.4784, 0.4825, 0.4091], ["Si", 0.7778, 0.772, 0.419], ["Si", 0.1193, 0.3771, 0.3808], ["Si", 0.3726, 0.133, 0.3759], ["Si", 0.1234, 0.881, 0.3816], ["Si", 0.3631, 0.6229, 0.3725], ["Si", 0.6246, 0.3682, 0.3746], ["Si", 0.8717, 0.1235, 0.3802], ["Si", 0.6205, 0.8724, 0.3805], ["Si", 0.8754, 0.6332, 0.3744], ["Si", 0.9979, 0.2488, 0.3375], ["Si", 0.248, 0.0, 0.3367], ["Si", 0.0051, 0.7565, 0.3351], ["Si", 0.241, 0.4934, 0.3339], ["Si", 0.4997, 0.2486, 0.3329], ["Si", 0.7476, 0.9977, 0.3367], ["Si", 0.4989, 0.7499, 0.3357], ["Si", 0.7507, 0.5, 0.3353], ["Si", 0.125, 0.125, 0.2934], ["Si", 0.375, 0.375, 0.2934], ["Si", 0.125, 0.625, 0.2934], ["Si", 0.375, 0.875, 0.2934], ["Si", 0.625, 0.125, 0.2934], ["Si", 0.875, 0.375, 0.2934], ["Si", 0.625, 0.625, 0.2934], ["Si", 0.875, 0.875, 0.2934], ["Si", 0.0, 0.0, 0.2515], ["Si", 0.25, 0.25, 0.2515], ["Si", 0.0, 0.5, 0.2515], ["Si", 0.25, 0.75, 0.2515], ["Si", 0.5, 0.0, 0.2515], ["Si", 0.75, 0.25, 0.2515], ["Si", 0.5, 0.5, 0.2515], ["Si", 0.75, 0.75, 0.2515], ["Si", 0.125, 0.375, 0.2096], ["Si", 0.375, 0.125, 0.2096], ["Si", 0.125, 0.875, 0.2096], ["Si", 0.375, 0.625, 0.2096], ["Si", 0.625, 0.375, 0.2096], ["Si", 0.875, 0.125, 0.2096], ["Si", 0.625, 0.875, 0.2096], ["Si", 0.875, 0.625, 0.2096], ["Si", 0.0, 0.25, 0.1676], ["Si", 0.25, 0.0, 0.1676], ["Si", 0.0, 0.75, 0.1676], ["Si", 0.25, 0.5, 0.1676], ["Si", 0.5, 0.25, 0.1676], ["Si", 0.75, 0.0, 0.1676], ["Si", 0.5, 0.75, 0.1676], ["Si", 0.75, 0.5, 0.1676], ["Si", 0.125, 0.125, 0.1257], ["Si", 0.375, 0.375, 0.1257], ["Si", 0.125, 0.625, 0.1257], ["Si", 0.375, 0.875, 0.1257], ["Si", 0.625, 0.125, 0.1257], ["Si", 0.875, 0.375, 0.1257], ["Si", 0.625, 0.625, 0.1257], ["Si", 0.875, 0.875, 0.1257], ["Si", 0.0031, 0.0053, 0.0833], ["Si", 0.2518, 0.249, 0.083], ["Si", 0.995, 0.5037, 0.0844], ["Si", 0.2553, 0.7459, 0.0852], ["Si", 0.4945, 0.9992, 0.0831], ["Si", 0.7602, 0.249, 0.0818], ["Si", 0.504, 0.4906, 0.0842], ["Si", 0.7447, 0.7548, 0.0827], ["Si", 0.0963, 0.3509, 0.0455], ["Si", 0.3783, 0.1255, 0.0386], ["Si", 0.1332, 0.8766, 0.0455], ["Si", 0.3588, 0.5978, 0.0449], ["Si", 0.6343, 0.3705, 0.0407], ["Si", 0.9362, 0.1784, 0.0429], ["Si", 0.5963, 0.8574, 0.0405], ["Si", 0.8729, 0.6341, 0.0414], ["Si", 0.0029, 0.1514, 0.975], ["Si", 0.24, 0.0041, 0.9999], ["Si", 0.025, 0.7415, 0.0041], ["Si", 0.1989, 0.5053, 0.0042], ["Si", 0.5322, 0.227, 0.999], ["Si", 0.6503, 0.9697, 0.9829], ["Si", 0.4998, 0.6901, 0.0006], ["Si", 0.7369, 0.5203, 0.001], ["Ge", 0.5954, 0.6839, 0.8332], ["O", 0.5618, 0.0762, 0.7983], ["O", 0.9489, 0.0656, 0.9373], ["O", 0.4894, 0.9745, 0.5921], ["O", 0.9956, 0.101, 0.7334], ["Ge", 0.595, 0.3143, 0.5852], ["O", 0.8035, 0.225, 0.8843], ["O", 0.7076, 0.9384, 0.7389], ["Ge", 0.5882, 0.2221, 0.7764], ["O", 0.0546, 0.7562, 0.829], ["Ge", 0.6441, 0.7954, 0.748], ["O", 0.6381, 0.5664, 0.7997], ["Ge", 0.803, 0.571, 0.7852], ["O", 0.2977, 0.2283, 0.9051], ["O", 0.99, 0.746, 0.6024], ["O", 0.434, 0.6929, 0.8216], ["O", 0.5199, 0.7198, 0.5798], ["O", 0.9982, 0.2803, 0.9492], ["O", 0.7, 0.5375, 0.5136], ["O", 0.483, 0.4446, 0.5796], ["Ge", 0.5291, 0.9181, 0.6398], ["O", 0.1118, 0.1397, 0.5371], ["Ge", 0.215, 0.1362, 0.87], ["Ge", 0.9071, 0.9124, 0.9352], ["O", 0.0978, 0.1746, 0.6544], ["O", 0.954, 0.6198, 0.5298], ["O", 0.9598, 0.4241, 0.8845], ["O", 0.365, 0.1133, 0.5332], ["O", 0.4593, 0.5825, 0.5069], ["O", 0.2927, 0.6025, 0.5804], ["O", 0.4818, 0.3071, 0.9596], ["O", 0.8128, 0.6714, 0.8308], ["O", 0.909, 0.6536, 0.9069], ["O", 0.643, 0.2546, 0.5394], ["O", 0.6655, 0.8315, 0.635], ["Ge", 0.7892, 0.2498, 0.5146], ["O", 0.4122, 0.9006, 0.8797], ["O", 0.9927, 0.8548, 0.7461], ["Ge", 0.4246, 0.3271, 0.9098], ["O", 0.4218, 0.9828, 0.4566], ["O", 0.0413, 0.354, 0.7201], ["O", 0.0047, 0.8736, 0.5236], ["O", 0.0717, 0.9309, 0.6666], ["O", 0.3309, 0.8637, 0.5334], ["O", 0.0652, 0.1945, 0.8659], ["O", 0.2307, 0.2252, 0.4627], ["Ge", 0.9573, 0.2675, 0.8969], ["O", 0.2948, 0.9203, 0.9621], ["O", 0.762, 0.2823, 0.4628], ["O", 0.6142, 0.1195, 0.4328], ["O", 0.1864, 0.9842, 0.8868], ["Ge", 0.7723, 0.4836, 0.6361], ["O", 0.412, 0.5759, 0.6577], ["O", 0.4159, 0.8305, 0.665], ["O", 0.5682, 0.5647, 0.4369], ["O", 0.1182, 0.6259, 0.4324], ["O", 0.6593, 0.9837, 0.8722], ["Ge", 0.9263, 0.7383, 0.8611], ["O", 0.076, 0.0149, 0.8079], ["O", 0.3476, 0.6464, 0.7341], ["O", 0.9006, 0.6839, 0.6814], ["O", 0.2372, 0.1818, 0.734], ["Ge", 0.4043, 0.8472, 0.4851], ["O", 0.4645, 0.2324, 0.6039], ["O", 0.9327, 0.4817, 0.4582], ["O", 0.7525, 0.6989, 0.4614], ["O", 0.2606, 0.4825, 0.9582], ["O", 0.4071, 0.4852, 0.8961], ["Ge", 0.272, 0.5545, 0.6318], ["Ge", 0.4422, 0.6942, 0.6926], ["Ge", 0.8589, 0.5144, 0.5051], ["O", 0.0193, 0.0448, 0.4686], ["O", 0.6739, 0.1957, 0.7307], ["Ge", 0.2824, 0.8743, 0.9107], ["O", 0.9344, 0.4845, 0.6281], ["O", 0.3833, 0.3855, 0.4318], ["O", 0.4443, 0.2925, 0.7699], ["Ge", 0.0904, 0.0334, 0.6232], ["O", 0.8743, 0.8797, 0.4321], ["O", 0.5542, 0.7941, 0.4883], ["Ge", 0.5609, 0.8799, 0.8972], ["Ge", 0.0895, 0.8624, 0.7902], ["O", 0.1118, 0.6235, 0.993], ["O", 0.6103, 0.7281, 0.8847], ["O", 0.5531, 0.9222, 0.9479], ["O", 0.8774, 0.373, 0.5321], ["O", 0.5383, 0.2702, 0.8763], ["O", 0.9777, 0.0243, 0.5871], ["O", 0.8422, 0.1038, 0.5247], ["O", 0.7838, 0.7042, 0.7491], ["Ge", 0.93, 0.7628, 0.5521], ["Ge", 0.6934, 0.0578, 0.7031], ["O", 0.7226, 0.5867, 0.5984], ["O", 0.2613, 0.3926, 0.629], ["Ge", 0.0351, 0.3867, 0.774], ["Ge", 0.2906, 0.2517, 0.7801], ["Ge", 0.6757, 0.7376, 0.591], ["O", 0.7099, 0.4719, 0.8785], ["O", 0.6477, 0.8275, 0.8056], ["Ge", 0.963, 0.9548, 0.7043], ["O", 0.2696, 0.3381, 0.5427], ["O", 0.8027, 0.4705, 0.9585], ["Ge", 0.371, 0.7483, 0.7758], ["Ge", 0.8425, 0.5083, 0.9081], ["O", 0.6245, 0.6132, 0.9884], ["O", 0.2902, 0.1518, 0.8223], ["O", 0.5691, 0.0453, 0.6704], ["Ge", 0.993, 0.6321, 0.6398], ["O", 0.8248, 0.0352, 0.8051], ["O", 0.6071, 0.6835, 0.7048], ["O", 0.2428, 0.006, 0.6071], ["O", 0.7054, 0.3411, 0.6227], ["Ge", 0.6785, 0.9872, 0.8191], ["O", 0.4331, 0.6964, 0.9544], ["O", 0.8948, 0.8833, 0.8823], ["O", 0.2968, 0.7586, 0.4595], ["O", 0.1908, 0.3772, 0.7903], ["O", 0.8358, 0.024, 0.6793], ["O", 0.7824, 0.479, 0.7391], ["Ge", 0.686, 0.3181, 0.863], ["Ge", 0.9902, 0.0364, 0.5256], ["O", 0.9508, 0.2642, 0.7966], ["Ge", 0.9583, 0.1081, 0.7899], ["O", 0.6872, 0.3048, 0.8089], ["Ge", 0.3496, 0.3368, 0.5885], ["Ge", 0.4399, 0.5978, 0.5582], ["O", 0.1463, 0.6176, 0.6564], ["Ge", 0.3484, 0.9884, 0.5668], ["O", 0.4837, 0.8328, 0.7482], ["O", 0.7798, 0.9128, 0.9671], ["Ge", 0.1024, 0.2111, 0.7059], ["Ge", 0.6084, 0.6389, 0.4824], ["Ge", 0.333, 0.5962, 0.9279], ["O", 0.7723, 0.8022, 0.5549], ["O", 0.2452, 0.8437, 0.7815], ["O", 0.1444, 0.1067, 0.9812], ["O", 0.0111, 0.8172, 0.96], ["O", 0.2432, 0.7155, 0.9049], ["O", 0.6337, 0.1197, 0.9848], ["Ge", 0.7702, 0.5946, 0.7007], ["O", 0.9616, 0.5181, 0.7918], ["Ge", 0.2411, 0.2006, 0.5147]]}, "definitions": "The barrier for holes is the channel's valence edge less the insulator's, and that for electrons is the insulator's conduction edge less the channel's. By our own rule, the glass's valence edge passes over one filled level for every 20 anions, which in oxides usually puts it 0.2 to 0.7 eV under the highest, and with nitrogen can put it further. Its conduction edge passes over up to as many empty levels that are spread over fewer than ten atoms.", "notes_on_the_results": {"why_null": "Most of this design's stacks have no gap, so charge can cross their interfaces and pin the line-up. The mean barriers are left null, as are those of each stack with no gap."}, "run_times": ["r²SCAN and HSE06 on the channel's crystal in our DFT code (8 atoms): 26 s on 16 vCPUs (Intel Xeon).", "melt, quench and vibrations of the glass with PET-MAD, 6 runs (114 atoms): 2,234 to 2,953 s each on 4 vCPUs (AMD EPYC).", "r²SCAN relaxation of the glass in our DFT code, 6 runs (114 atoms): 148 to 634 s each on 16 vCPUs (AMD EPYC, Intel Xeon).", "levels of the glass in our DFT code, once with HSE06 and twice with dielectric-dependent PBE0, 6 runs (114 atoms): 408 to 4,064 s each on 16 vCPUs (AMD EPYC, Intel Xeon).", "melt and quench of the insulator on the channel with PET-MAD, 10 runs (230 atoms): 633 to 1,561 s each on 16 vCPUs (AMD EPYC, Intel Xeon).", "r²SCAN relaxation of the stack in our DFT code, 10 runs (230 atoms): 151 to 324 s each on 16 vCPUs (AMD EPYC)."]}